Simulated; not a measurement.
{"material": "amorphous Al₀.₈P₀.₂O₁.₇ on Ge₇Sn", "family": "amorphous insulators on silicon, germanium and other cubic channels", "design": {"channel": "Ge7Sn", "host": "Al", "guest": "P", "share": 0.2, "nitrogen": 0}, "what": "one periodic stack of amorphous Al₀.₈P₀.₂O₁.₇ and Ge₇Sn(001), with two interfaces", "formula": "Al45Sn12Ge76O111P11", "method": "A stack is periodic, with two abrupt interfaces on Ge₇Sn(001), and has no native oxide, interlayer, hydrogen or fixed charge. The insulator has just enough extra anions to take the electrons of the faces' cut bonds. The channel is an unstrained, ordered cell of eight atoms, and not a random alloy. The insulator was melted and quenched between the faces by the learned potential PET-MAD, with every mass set to 25 u, under restraints that keep the channel whole, its back bonds free of anions, the anions apart and the film unpolarised. Then r²SCAN relaxed it for up to about eight steps at one k-point, with the channel's inner planes held, and lined up the two sides by the potentials at their atoms. The insulator's edges are medians over 6 cells of the glass alone, which PET-MAD quenched and r²SCAN relaxed. They are from PBE0 with 1/ε∞ of exact exchange, in one snapshot of PET-MAD's zero-point and 300 K vibrations. The channel's edges are HSE06's at r²SCAN's lattice, with the valence edge raised as spin–orbit coupling raises r²SCAN's. The code is our DFT code, but for the channel's lattice and spin–orbit shift and the glass's ε∞, which are VASP's.", "check_against_measurements": {"summary": "This method failed its check, against internal photoemission from one group on 12 channels and photoemission from seven groups on silicon. Between channels, a change in the insulator's conduction edge over the channel's valence edge was 0.68 eV off (root mean square), where 0.5 was allowed and predicting no change gives 0.70. A change of insulator was 0.69 eV off for electrons, against 0.64, and 0.87 for holes, against 0.92. Without silica, both were about twice as far off as predicting no change. Against internal photoemission, the conduction edges of insulators other than silica lay 0.5 eV too low on silicon, on average, and 0.5 eV too high on germanium. Barriers for holes were 0.7 eV too high on average, and Al₂O₃'s and HfO₂'s on silicon 0.9 to 2.3 eV too high. Nine of the alloy channels weren't compared, SiGe among them. The channel's gap, which the barrier for electrons subtracts, is unchecked, as are the density, the permittivity and the bonds.", "properties": {}}, "caveats": ["The potential feels no long-range field, and it sets where the ions near the interface end up, and so the interface's dipole. Melting eight pairs again in r²SCAN moved their mean barriers by up to 0.7 eV, and the standard errors leave that out.", "A stack has a gap if r²SCAN gives it over 0.3 eV at its one k-point. The others are averaged in, and the mean is unsound if they are the majority.", "By our own rule, a cell is partly crystallised if its cations' strongest Bragg peak is over half a perfect crystal's. Glassy ones have 0.15 to 0.4 of it, and some lie between.", "The hybrid's gaps of these glasses can miss those of real films by about 2 eV either way. Silica's is 9.9 eV against a measured 8.9 (Afanas'ev and Stesmans, 2000)."], "caution": "Some of these results are doubtful; see the notes after them.", "against_photoemission": "This very pair wasn't compared. In the check's Al₂O₃ on Ge₇Sn, the insulator's conduction edge over the channel's valence edge is within 0.1 eV of one group's measured value, and the barrier for holes is 0.97 eV above what follows from that group's gap of the insulator. This design may miss by another amount.", "this_stack": {"electron_barrier_ev": 3.266, "hole_barrier_ev": 4.833, "r2scan_gap_at_one_k_point_ev": 0.304}, "mean_of_all_stacks": {"electron_barrier_ev": 3.689, "hole_barrier_ev": 4.407, "percent_with_a_gap": 80.0}, "partly_crystallised": false, "strongest_bragg_peak_of_the_cations": 0.177, "mean_atom_of_the_channel_faces": {"bonds_to_insulator_anions": 2.188, "bonds_to_insulator_cations": 0.125, "bonds_along_the_face": 0.0, "share_with_under_four_bonds": 0.0}, "largest_force_left_ev_angstrom": 0.05, "quench_ps": 13.8, "structure_from_learned_potential": {"lattice_angstrom": [[11.592, 0.0, 0.0], [0.0, 11.592, 0.0], [0.0, 0.0, 32.592]], "sites_fractional": [["Ge", 0.9758, 0.9835, 0.4592], ["Ge", 0.2183, 0.2411, 0.4481], ["Ge", 0.0226, 0.52, 0.4465], ["Ge", 0.2071, 0.7391, 0.446], ["Ge", 0.57, 0.0321, 0.4535], ["Ge", 0.7311, 0.2625, 0.432], ["Ge", 0.5039, 0.5145, 0.4574], ["Ge", 0.7599, 0.78, 0.4385], ["Ge", 0.1305, 0.3835, 0.4009], ["Sn", 0.3795, 0.1121, 0.4129], ["Ge", 0.1055, 0.8786, 0.4021], ["Sn", 0.3744, 0.6398, 0.406], ["Ge", 0.6045, 0.3928, 0.3971], ["Sn", 0.8922, 0.1265, 0.4015], ["Ge", 0.6318, 0.8958, 0.3966], ["Sn", 0.8754, 0.6253, 0.3994], ["Ge", 0.0107, 0.2617, 0.3552], ["Ge", 0.2458, 0.9949, 0.3602], ["Ge", 0.0029, 0.7542, 0.354], ["Ge", 0.2556, 0.5032, 0.357], ["Ge", 0.4911, 0.2476, 0.3581], ["Ge", 0.7573, 0.0076, 0.3531], ["Ge", 0.5073, 0.7604, 0.3572], ["Ge", 0.7434, 0.4977, 0.3548], ["Ge", 0.125, 0.125, 0.3127], ["Ge", 0.375, 0.375, 0.3127], ["Ge", 0.125, 0.625, 0.3127], ["Ge", 0.375, 0.875, 0.3127], ["Ge", 0.625, 0.125, 0.3127], ["Ge", 0.875, 0.375, 0.3127], ["Ge", 0.625, 0.625, 0.3127], ["Ge", 0.875, 0.875, 0.3127], ["Ge", 0.0041, 0.9959, 0.2697], ["Ge", 0.2459, 0.2541, 0.2697], ["Ge", 0.0041, 0.4959, 0.2697], ["Ge", 0.2459, 0.7541, 0.2697], ["Ge", 0.5041, 0.9959, 0.2697], ["Ge", 0.7459, 0.2541, 0.2697], ["Ge", 0.5041, 0.4959, 0.2697], ["Ge", 0.7459, 0.7541, 0.2697], ["Ge", 0.125, 0.375, 0.2238], ["Sn", 0.375, 0.125, 0.2238], ["Ge", 0.125, 0.875, 0.2238], ["Sn", 0.375, 0.625, 0.2238], ["Ge", 0.625, 0.375, 0.2238], ["Sn", 0.875, 0.125, 0.2238], ["Ge", 0.625, 0.875, 0.2238], ["Sn", 0.875, 0.625, 0.2238], ["Ge", 0.0041, 0.2541, 0.1778], ["Ge", 0.2459, 0.9959, 0.1778], ["Ge", 0.0041, 0.7541, 0.1778], ["Ge", 0.2459, 0.4959, 0.1778], ["Ge", 0.5041, 0.2541, 0.1778], ["Ge", 0.7459, 0.9959, 0.1778], ["Ge", 0.5041, 0.7541, 0.1778], ["Ge", 0.7459, 0.4959, 0.1778], ["Ge", 0.125, 0.125, 0.1349], ["Ge", 0.375, 0.375, 0.1349], ["Ge", 0.125, 0.625, 0.1349], ["Ge", 0.375, 0.875, 0.1349], ["Ge", 0.625, 0.125, 0.1349], ["Ge", 0.875, 0.375, 0.1349], ["Ge", 0.625, 0.625, 0.1349], ["Ge", 0.875, 0.875, 0.1349], ["Ge", 0.0147, 0.9903, 0.0893], ["Ge", 0.2524, 0.2526, 0.0911], ["Ge", 0.0049, 0.4923, 0.0932], ["Ge", 0.2507, 0.7497, 0.0898], ["Ge", 0.4953, 0.004, 0.0888], ["Ge", 0.7605, 0.2426, 0.0917], ["Ge", 0.5051, 0.4909, 0.0895], ["Ge", 0.7338, 0.7675, 0.0941], ["Ge", 0.1545, 0.3994, 0.0495], ["Sn", 0.3517, 0.1136, 0.0349], ["Ge", 0.1424, 0.8764, 0.0402], ["Sn", 0.3744, 0.6201, 0.04], ["Ge", 0.6353, 0.3601, 0.0483], ["Sn", 0.9007, 0.1264, 0.0415], ["Ge", 0.6183, 0.8773, 0.0431], ["Sn", 0.8583, 0.6256, 0.0559], ["Ge", 0.037, 0.2799, 0.0029], ["Ge", 0.2642, 0.9592, 0.9726], ["Ge", 0.0044, 0.7368, 0.0099], ["Ge", 0.2153, 0.5401, 0.9835], ["Ge", 0.5426, 0.2127, 0.0038], ["Ge", 0.7532, 0.9985, 0.9983], ["Ge", 0.4759, 0.7831, 0.9939], ["Ge", 0.714, 0.5176, 0.0055], ["O", 0.7433, 0.1321, 0.6353], ["O", 0.5745, 0.5561, 0.9898], ["O", 0.6234, 0.671, 0.7544], ["O", 0.3393, 0.6142, 0.8694], ["O", 0.8404, 0.3155, 0.5343], ["O", 0.4094, 0.9223, 0.9889], ["O", 0.3691, 0.1703, 0.6215], ["O", 0.7367, 0.9881, 0.6925], ["O", 0.5615, 0.3439, 0.6188], ["O", 0.7757, 0.3849, 0.4657], ["O", 0.7727, 0.5201, 0.5254], ["Al", 0.6192, 0.5484, 0.8505], ["Al", 0.2602, 0.7372, 0.9001], ["O", 0.087, 0.1933, 0.7341], ["O", 0.8911, 0.1446, 0.6895], ["Al", 0.9372, 0.2819, 0.9267], ["Al", 0.2679, 0.6628, 0.7546], ["Al", 0.2042, 0.0392, 0.8137], ["Al", 0.2267, 0.2164, 0.9391], ["Al", 0.4363, 0.0314, 0.6165], ["P", 0.8167, 0.1654, 0.8141], ["O", 0.369, 0.9058, 0.603], ["Al", 0.6249, 0.89, 0.6798], ["O", 0.0101, 0.5295, 0.7455], ["O", 0.4221, 0.3862, 0.4751], ["P", 0.7379, 0.8032, 0.5809], ["O", 0.0637, 0.612, 0.667], ["Al", 0.854, 0.8202, 0.9256], ["O", 0.9626, 0.4576, 0.4941], ["Al", 0.8315, 0.0339, 0.9009], ["Al", 0.1865, 0.6818, 0.6789], ["O", 0.1883, 0.4349, 0.9448], ["O", 0.5554, 0.272, 0.9494], ["Al", 0.4124, 0.7125, 0.8382], ["O", 0.421, 0.462, 0.7556], ["O", 0.1873, 0.4356, 0.8661], ["P", 0.4696, 0.3865, 0.7898], ["O", 0.1686, 0.9934, 0.7643], ["Al", 0.4455, 0.0107, 0.7095], ["O", 0.3871, 0.7163, 0.7825], ["O", 0.1858, 0.5812, 0.7876], ["Al", 0.0856, 0.8855, 0.7365], ["O", 0.756, 0.2753, 0.8298], ["O", 0.5564, 0.3027, 0.7711], ["O", 0.9438, 0.3772, 0.9717], ["O", 0.5432, 0.1037, 0.5854], ["O", 0.4745, 0.5278, 0.5988], ["O", 0.5271, 0.5685, 0.5132], ["O", 0.6808, 0.1942, 0.7043], ["O", 0.6741, 0.5308, 0.6266], ["P", 0.7667, 0.1149, 0.6813], ["O", 0.647, 0.722, 0.5615], ["O", 0.7822, 0.8533, 0.8102], ["O", 0.8007, 0.5541, 0.9603], ["P", 0.5737, 0.0328, 0.8807], ["O", 0.2594, 0.6316, 0.9405], ["O", 0.9321, 0.2022, 0.7963], ["O", 0.8583, 0.7008, 0.7652], ["Al", 0.3089, 0.9653, 0.8851], ["P", 0.2926, 0.7985, 0.5961], ["O", 0.2608, 0.7466, 0.6374], ["O", 0.6925, 0.7525, 0.6811], ["O", 0.2449, 0.3002, 0.5017], ["O", 0.6665, 0.1042, 0.9034], ["O", 0.8777, 0.0802, 0.4907], ["Al", 0.0711, 0.2396, 0.7836], ["O", 0.3545, 0.8266, 0.8654], ["O", 0.9638, 0.3415, 0.8763], ["O", 0.773, 0.3392, 0.9156], ["O", 0.2579, 0.8669, 0.9295], ["O", 0.7394, 0.1178, 0.7803], ["O", 0.676, 0.9013, 0.6064], ["Al", 0.8129, 0.3704, 0.8648], ["O", 0.7774, 0.7313, 0.8927], ["Al", 0.0524, 0.853, 0.865], ["Al", 0.4772, 0.2431, 0.5922], ["O", 0.6787, 0.1382, 0.9858], ["O", 0.0001, 0.5298, 0.8219], ["P", 0.3523, 0.3679, 0.5156], ["Al", 0.2865, 0.2146, 0.6648], ["O", 0.4891, 0.7273, 0.944], ["O", 0.3645, 0.7145, 0.5697], ["O", 0.318, 0.4846, 0.5336], ["O", 0.1045, 0.1565, 0.4667], ["O", 0.255, 0.0423, 0.5292], ["O", 0.5041, 0.8662, 0.7178], ["Al", 0.6849, 0.0566, 0.5951], ["P", 0.892, 0.8113, 0.7883], ["O", 0.8477, 0.8823, 0.4676], ["O", 0.3261, 0.3459, 0.6821], ["O", 0.1581, 0.9643, 0.8575], ["O", 0.0951, 0.9541, 0.6905], ["Al", 0.5202, 0.5795, 0.9401], ["O", 0.5674, 0.0898, 0.8382], ["O", 0.9484, 0.5482, 0.9062], ["O", 0.0772, 0.2256, 0.9499], ["Al", 0.783, 0.5844, 0.9043], ["O", 0.8374, 0.0798, 0.8486], ["P", 0.5554, 0.4731, 0.6303], ["Al", 0.2026, 0.9033, 0.5226], ["Al", 0.6238, 0.1795, 0.7535], ["O", 0.6796, 0.6959, 0.4725], ["O", 0.172, 0.1908, 0.8212], ["O", 0.934, 0.9166, 0.894], ["Al", 0.751, 0.6743, 0.7284], ["O", 0.9724, 0.3764, 0.6801], ["Al", 0.4823, 0.0138, 0.8033], ["Al", 0.7035, 0.2178, 0.9371], ["O", 0.8283, 0.5857, 0.6916], ["O", 0.4572, 0.0256, 0.901], ["O", 0.266, 0.8096, 0.4878], ["O", 0.5479, 0.8758, 0.8011], ["O", 0.6361, 0.1715, 0.4601], ["Al", 0.4169, 0.3195, 0.9347], ["O", 0.1734, 0.7599, 0.7287], ["O", 0.0652, 0.9571, 0.5032], ["O", 0.8119, 0.7296, 0.6094], ["Al", 0.5199, 0.7732, 0.7613], ["O", 0.99, 0.7969, 0.819], ["Al", 0.7756, 0.9731, 0.5112], ["Al", 0.2546, 0.3065, 0.8455], ["O", 0.3308, 0.2649, 0.9745], ["Al", 0.668, 0.6299, 0.5192], ["Al", 0.4194, 0.584, 0.5541], ["O", 0.4187, 0.4676, 0.9262], ["Al", 0.9736, 0.5189, 0.6926], ["O", 0.9357, 0.7593, 0.9632], ["O", 0.5187, 0.9989, 0.661], ["O", 0.5323, 0.4598, 0.8218], ["O", 0.6296, 0.9618, 0.4959], ["O", 0.3489, 0.0278, 0.8262], ["O", 0.3132, 0.2688, 0.8953], ["O", 0.0631, 0.593, 0.9896], ["Al", 0.3826, 0.4674, 0.7026], ["P", 0.0761, 0.5083, 0.7844], ["O", 0.117, 0.3818, 0.7864], ["Al", 0.6579, 0.8164, 0.8383], ["O", 0.5072, 0.0767, 0.7537], ["O", 0.1196, 0.731, 0.8823], ["O", 0.7685, 0.5104, 0.8528], ["O", 0.2532, 0.0687, 0.9314], ["O", 0.7772, 0.9423, 0.9467], ["P", 0.8381, 0.4189, 0.506], ["Al", 0.8889, 0.1699, 0.5367], ["O", 0.8081, 0.8574, 0.5469], ["Al", 0.2796, 0.5097, 0.9044], ["O", 0.6261, 0.5513, 0.9043], ["O", 0.1878, 0.8326, 0.5706], ["O", 0.141, 0.1782, 0.6632], ["O", 0.318, 0.0867, 0.6989], ["O", 0.3718, 0.3235, 0.8119], ["Al", 0.015, 0.2389, 0.6869], ["Al", 0.0397, 0.479, 0.8702], ["O", 0.4246, 0.2997, 0.5462], ["O", 0.1206, 0.6226, 0.4667], ["O", 0.2981, 0.5962, 0.706], ["O", 0.9405, 0.8924, 0.7551], ["Al", 0.7549, 0.643, 0.6488], ["O", 0.5105, 0.494, 0.6735], ["O", 0.7722, 0.0818, 0.5537], ["Al", 0.1252, 0.1094, 0.5193], ["O", 0.0282, 0.1693, 0.5518], ["Al", 0.1621, 0.0744, 0.7094], ["Al", 0.9532, 0.5273, 0.9591], ["O", 0.5691, 0.6895, 0.8404], ["O", 0.6348, 0.9155, 0.8777], ["O", 0.8588, 0.1537, 0.9326]]}, "structure_after_r2scan": {"lattice_angstrom": [[11.592, 0.0, 0.0], [0.0, 11.592, 0.0], [0.0, 0.0, 32.592]], "sites_fractional": [["Ge", 0.9678, 0.9877, 0.4578], ["Ge", 0.2116, 0.2393, 0.448], ["Ge", 0.0193, 0.5199, 0.4461], ["Ge", 0.2021, 0.7384, 0.4459], ["Ge", 0.5653, 0.033, 0.453], ["Ge", 0.7234, 0.263, 0.4327], ["Ge", 0.4978, 0.5097, 0.4554], ["Ge", 0.7567, 0.782, 0.4386], ["Ge", 0.1277, 0.3833, 0.4013], ["Sn", 0.3743, 0.113, 0.4137], ["Ge", 0.1, 0.878, 0.4028], ["Sn", 0.3707, 0.643, 0.4065], ["Ge", 0.6031, 0.3931, 0.3962], ["Sn", 0.8857, 0.1316, 0.4024], ["Ge", 0.63, 0.8984, 0.3968], ["Sn", 0.8731, 0.6283, 0.4], ["Ge", 0.0098, 0.2604, 0.355], ["Ge", 0.2437, 0.9918, 0.3598], ["Ge", 0.003, 0.7532, 0.3535], ["Ge", 0.2552, 0.5019, 0.357], ["Ge", 0.489, 0.2462, 0.3579], ["Ge", 0.7574, 0.0072, 0.3529], ["Ge", 0.5072, 0.7603, 0.3569], ["Ge", 0.7438, 0.4982, 0.3545], ["Ge", 0.125, 0.125, 0.3127], ["Ge", 0.375, 0.375, 0.3127], ["Ge", 0.125, 0.625, 0.3127], ["Ge", 0.375, 0.875, 0.3127], ["Ge", 0.625, 0.125, 0.3127], ["Ge", 0.875, 0.375, 0.3127], ["Ge", 0.625, 0.625, 0.3127], ["Ge", 0.875, 0.875, 0.3127], ["Ge", 0.0041, 0.9959, 0.2697], ["Ge", 0.2459, 0.2541, 0.2697], ["Ge", 0.0041, 0.4959, 0.2697], ["Ge", 0.2459, 0.7541, 0.2697], ["Ge", 0.5041, 0.9959, 0.2697], ["Ge", 0.7459, 0.2541, 0.2697], ["Ge", 0.5041, 0.4959, 0.2697], ["Ge", 0.7459, 0.7541, 0.2697], ["Ge", 0.125, 0.375, 0.2238], ["Sn", 0.375, 0.125, 0.2238], ["Ge", 0.125, 0.875, 0.2238], ["Sn", 0.375, 0.625, 0.2238], ["Ge", 0.625, 0.375, 0.2238], ["Sn", 0.875, 0.125, 0.2238], ["Ge", 0.625, 0.875, 0.2238], ["Sn", 0.875, 0.625, 0.2238], ["Ge", 0.0041, 0.2541, 0.1778], ["Ge", 0.2459, 0.9959, 0.1778], ["Ge", 0.0041, 0.7541, 0.1778], ["Ge", 0.2459, 0.4959, 0.1778], ["Ge", 0.5041, 0.2541, 0.1778], ["Ge", 0.7459, 0.9959, 0.1778], ["Ge", 0.5041, 0.7541, 0.1778], ["Ge", 0.7459, 0.4959, 0.1778], ["Ge", 0.125, 0.125, 0.1349], ["Ge", 0.375, 0.375, 0.1349], ["Ge", 0.125, 0.625, 0.1349], ["Ge", 0.375, 0.875, 0.1349], ["Ge", 0.625, 0.125, 0.1349], ["Ge", 0.875, 0.375, 0.1349], ["Ge", 0.625, 0.625, 0.1349], ["Ge", 0.875, 0.875, 0.1349], ["Ge", 0.0158, 0.989, 0.0897], ["Ge", 0.2528, 0.2509, 0.0906], ["Ge", 0.005, 0.49, 0.0935], ["Ge", 0.2509, 0.7487, 0.0906], ["Ge", 0.4942, 0.0022, 0.0887], ["Ge", 0.7602, 0.2416, 0.0922], ["Ge", 0.5033, 0.4917, 0.0896], ["Ge", 0.7341, 0.7663, 0.0949], ["Ge", 0.1515, 0.3958, 0.0487], ["Sn", 0.3532, 0.1133, 0.0348], ["Ge", 0.1403, 0.8707, 0.0408], ["Sn", 0.3735, 0.6216, 0.0402], ["Ge", 0.6343, 0.3594, 0.0495], ["Sn", 0.8989, 0.1224, 0.0417], ["Ge", 0.6187, 0.8761, 0.044], ["Sn", 0.8553, 0.6206, 0.0573], ["Ge", 0.033, 0.2762, 0.0041], ["Ge", 0.2644, 0.9585, 0.9759], ["Ge", 0.9982, 0.7344, 0.0135], ["Ge", 0.2102, 0.54, 0.9864], ["Ge", 0.5401, 0.2149, 0.0059], ["Ge", 0.7484, 0.9986, 0.0001], ["Ge", 0.4776, 0.7803, 0.9955], ["Ge", 0.7124, 0.5161, 0.0074], ["O", 0.7288, 0.1257, 0.6368], ["O", 0.5734, 0.5502, 0.9906], ["O", 0.6169, 0.6751, 0.7566], ["O", 0.3298, 0.6114, 0.8713], ["O", 0.8366, 0.316, 0.5349], ["O", 0.4096, 0.918, 0.9912], ["O", 0.3581, 0.1678, 0.6215], ["O", 0.7236, 0.982, 0.694], ["O", 0.5502, 0.3391, 0.6193], ["O", 0.7641, 0.3857, 0.4672], ["O", 0.7706, 0.521, 0.526], ["Al", 0.613, 0.5475, 0.8517], ["Al", 0.2527, 0.7354, 0.9029], ["O", 0.0731, 0.1859, 0.736], ["O", 0.8764, 0.141, 0.6913], ["Al", 0.9301, 0.2778, 0.9283], ["Al", 0.2591, 0.658, 0.7551], ["Al", 0.193, 0.0359, 0.8164], ["Al", 0.2213, 0.2115, 0.9398], ["Al", 0.4244, 0.0283, 0.6164], ["P", 0.8063, 0.1622, 0.8161], ["O", 0.3611, 0.8993, 0.6048], ["Al", 0.6118, 0.8861, 0.6785], ["O", 0.9973, 0.5278, 0.7472], ["O", 0.4224, 0.3805, 0.4747], ["P", 0.7279, 0.8001, 0.5812], ["O", 0.0543, 0.6073, 0.6687], ["Al", 0.8463, 0.819, 0.9291], ["O", 0.9571, 0.4543, 0.4931], ["Al", 0.8217, 0.0302, 0.9023], ["Al", 0.1776, 0.6778, 0.6793], ["O", 0.1759, 0.4386, 0.9464], ["O", 0.5498, 0.2717, 0.9512], ["Al", 0.4021, 0.7087, 0.8396], ["O", 0.4148, 0.4575, 0.7557], ["O", 0.1806, 0.4316, 0.8676], ["P", 0.4623, 0.3849, 0.7909], ["O", 0.1662, 0.9896, 0.7663], ["Al", 0.4346, 0.0093, 0.7101], ["O", 0.3776, 0.7117, 0.7836], ["O", 0.1758, 0.5775, 0.7882], ["Al", 0.0814, 0.8831, 0.7386], ["O", 0.745, 0.2696, 0.8334], ["O", 0.5496, 0.2993, 0.7736], ["O", 0.9377, 0.3725, 0.9739], ["O", 0.5324, 0.0995, 0.5858], ["O", 0.4692, 0.5246, 0.5972], ["O", 0.5236, 0.5658, 0.5117], ["O", 0.6661, 0.187, 0.7059], ["O", 0.6656, 0.5244, 0.6276], ["P", 0.7526, 0.109, 0.6825], ["O", 0.6386, 0.7185, 0.5614], ["O", 0.7697, 0.8507, 0.8096], ["O", 0.7996, 0.5515, 0.9624], ["P", 0.5669, 0.0291, 0.882], ["O", 0.2584, 0.6306, 0.9434], ["O", 0.9208, 0.2022, 0.7984], ["O", 0.852, 0.7048, 0.7634], ["Al", 0.301, 0.9618, 0.8877], ["P", 0.2844, 0.7932, 0.596], ["O", 0.2502, 0.7397, 0.637], ["O", 0.6786, 0.7481, 0.6809], ["O", 0.241, 0.3004, 0.5006], ["O", 0.658, 0.1025, 0.9048], ["O", 0.8703, 0.0813, 0.492], ["Al", 0.0604, 0.2361, 0.7852], ["O", 0.3438, 0.8235, 0.8665], ["O", 0.9568, 0.3361, 0.8777], ["O", 0.7679, 0.337, 0.9178], ["O", 0.2568, 0.8642, 0.9328], ["O", 0.7285, 0.1153, 0.7823], ["O", 0.6643, 0.8969, 0.6075], ["Al", 0.8057, 0.3673, 0.8666], ["O", 0.7738, 0.7255, 0.8978], ["Al", 0.0407, 0.8472, 0.8675], ["Al", 0.4669, 0.239, 0.5918], ["O", 0.673, 0.1377, 0.9877], ["O", 0.9924, 0.5238, 0.8233], ["P", 0.3491, 0.3659, 0.5144], ["Al", 0.2745, 0.2118, 0.6645], ["O", 0.4896, 0.7245, 0.9456], ["O", 0.3579, 0.7099, 0.5701], ["O", 0.3153, 0.4831, 0.532], ["O", 0.0977, 0.1572, 0.4677], ["O", 0.2455, 0.0397, 0.5308], ["O", 0.4921, 0.8646, 0.7182], ["Al", 0.6745, 0.0528, 0.5951], ["P", 0.8832, 0.8094, 0.7901], ["O", 0.8431, 0.8834, 0.4686], ["O", 0.3144, 0.3413, 0.6834], ["O", 0.1455, 0.9587, 0.8592], ["O", 0.0868, 0.9509, 0.6926], ["Al", 0.5153, 0.576, 0.9417], ["O", 0.5554, 0.0877, 0.84], ["O", 0.9436, 0.5417, 0.9078], ["O", 0.0718, 0.2223, 0.9513], ["Al", 0.7778, 0.5792, 0.9066], ["O", 0.8291, 0.0742, 0.8497], ["P", 0.5456, 0.4691, 0.6297], ["Al", 0.1942, 0.9011, 0.5222], ["Al", 0.6119, 0.1743, 0.7553], ["O", 0.6773, 0.6979, 0.4729], ["O", 0.1617, 0.1888, 0.8231], ["O", 0.9242, 0.9139, 0.8962], ["Al", 0.7408, 0.6756, 0.7283], ["O", 0.9607, 0.3725, 0.6834], ["Al", 0.4671, 0.0141, 0.8053], ["Al", 0.6969, 0.2153, 0.9387], ["O", 0.8176, 0.5843, 0.6922], ["O", 0.4529, 0.0165, 0.9035], ["O", 0.26, 0.8064, 0.4887], ["O", 0.5315, 0.8755, 0.802], ["O", 0.6285, 0.1734, 0.4611], ["Al", 0.4106, 0.3169, 0.9359], ["O", 0.1659, 0.756, 0.7295], ["O", 0.0582, 0.9561, 0.502], ["O", 0.8015, 0.7267, 0.61], ["Al", 0.5078, 0.7723, 0.7615], ["O", 0.9722, 0.7853, 0.8233], ["Al", 0.7693, 0.9733, 0.5112], ["Al", 0.2477, 0.3031, 0.8468], ["O", 0.3216, 0.2655, 0.9751], ["Al", 0.6637, 0.6278, 0.5183], ["Al", 0.4158, 0.5826, 0.5522], ["O", 0.4116, 0.4649, 0.928], ["Al", 0.9622, 0.5164, 0.6941], ["O", 0.929, 0.7734, 0.9688], ["O", 0.5063, 0.9972, 0.6614], ["O", 0.5239, 0.4606, 0.8225], ["O", 0.6236, 0.9625, 0.4958], ["O", 0.3371, 0.029, 0.8306], ["O", 0.3077, 0.2659, 0.8963], ["O", 0.0579, 0.5953, 0.9905], ["Al", 0.3731, 0.4631, 0.7027], ["P", 0.0662, 0.5044, 0.7851], ["O", 0.1073, 0.3779, 0.7862], ["Al", 0.6435, 0.8178, 0.8365], ["O", 0.4928, 0.0746, 0.7555], ["O", 0.1111, 0.7289, 0.8862], ["O", 0.762, 0.507, 0.8544], ["O", 0.248, 0.0648, 0.9324], ["O", 0.7663, 0.9418, 0.9486], ["P", 0.833, 0.4185, 0.5061], ["Al", 0.8814, 0.1692, 0.5377], ["O", 0.7982, 0.8578, 0.5482], ["Al", 0.2714, 0.508, 0.9067], ["O", 0.6198, 0.5463, 0.9055], ["O", 0.1807, 0.8292, 0.5705], ["O", 0.1285, 0.1767, 0.665], ["O", 0.3076, 0.086, 0.6994], ["O", 0.3638, 0.323, 0.813], ["Al", 0.0016, 0.2341, 0.6889], ["Al", 0.0331, 0.4729, 0.8714], ["O", 0.4178, 0.2969, 0.5458], ["O", 0.1176, 0.6206, 0.467], ["O", 0.2886, 0.5915, 0.7067], ["O", 0.9404, 0.8959, 0.7607], ["Al", 0.7441, 0.6391, 0.649], ["O", 0.4974, 0.4916, 0.6724], ["O", 0.7645, 0.0811, 0.555], ["Al", 0.1156, 0.1054, 0.5196], ["O", 0.0203, 0.1645, 0.5531], ["Al", 0.1528, 0.0726, 0.7102], ["Al", 0.9523, 0.5216, 0.9605], ["O", 0.5599, 0.6887, 0.8421], ["O", 0.6327, 0.9144, 0.8775], ["O", 0.8517, 0.1498, 0.9339]]}, "definitions": "The barrier for holes is the channel's valence edge less the insulator's, and that for electrons is the insulator's conduction edge less the channel's. By our own rule, the glass's valence edge passes over one filled level for every 20 anions, which in oxides usually puts it 0.2 to 0.7 eV under the highest, and with nitrogen can put it further. Its conduction edge passes over up to as many empty levels that are spread over fewer than ten atoms.", "notes_on_the_results": {"caveats": ["The channel has next to no gap in this calculation, and any that the real one has would lower the barrier for electrons."]}, "run_times": ["r²SCAN and HSE06 on the channel's crystal in our DFT code (8 atoms): 55 s on 16 vCPUs (Intel Xeon).", "melt, quench and vibrations of the glass with PET-MAD, 6 runs (119 atoms): 1,137 to 1,260 s each on 4 vCPUs (Intel Xeon).", "r²SCAN relaxation of the glass in our DFT code, 6 runs (119 atoms): 108 to 383 s each on 16 vCPUs (AMD EPYC, Intel Xeon).", "levels of the glass in our DFT code, once with HSE06 and twice with dielectric-dependent PBE0, 6 runs (119 atoms): 293 to 445 s each on 16 vCPUs (AMD EPYC).", "melt and quench of the insulator on the channel with PET-MAD, 10 runs (255 atoms): 953 to 1,675 s each on 16 vCPUs (AMD EPYC).", "r²SCAN relaxation of the stack in our DFT code, 10 runs (255 atoms): 288 to 843 s each on 16 vCPUs (AMD EPYC, Intel Xeon)."]}